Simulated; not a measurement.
{"formula": "Cs2MgSn3Se8", "space_group": "P2_12_12_1", "property": "relaxed structure and ground state", "method": {"name": "r²SCANh", "program": "dft", "in_general": "The crystal is relaxed with density functional theory in a plane-wave PAW code, using r²SCANh, a hybrid of r²SCAN with a tenth of exact exchange, with spin. DFT starts from a learned potential's guess (PET-MAD or PET-OMat) where that lies near the starting structure, and from the starting structure too where the guess goes far. A few collinear magnetic orders are tried wherever a moment survives, and the relaxation keeps the starting symmetry unless such an order lowers it. All this is at 0 K, for perfectly ordered crystals, without zero-point energy, spin–orbit coupling, a Hubbard U or long-range dispersion forces. Here r²SCAN relaxes each crystal first and searches its magnetic orders. r²SCANh then relaxes it again on a coarser k-mesh, and its energy is corrected to the usual mesh by the change that r²SCAN shows between the two. That leaves an error of about 2 meV per atom in an insulator, and up to 20 in a metal. Where both functionals give a crystal no moments and a gap of over 0.15 eV, and r²SCAN shows that the coarser mesh displaces its structure, that is corrected in the same way."}, "values": {"volume_Å3_per_atom": 35.1, "density_g_per_cm3": 4.32, "formation_energy_eV_per_atom": -0.918, "band_gap_eV": 2.4, "least_direct_gap_eV": 2.4, "magnetic_order": "none"}, "structure": {"cell": {"a": 7.997, "b": 13.191, "c": 18.634}, "sites": [["Cs", "4a", 0.2469, 0.1934, 0.1543], ["Cs", "4a", 0.2489, 0.8685, 0.0545], ["Mg", "4a", 0.0188, 0.9987, 0.348], ["Sn", "4a", 0.0071, 0.4806, 0.652], ["Sn", "4a", 0.2338, 0.4363, 0.9842], ["Sn", "4a", 0.2343, 0.448, 0.3194], ["Se", "4a", 0.0069, 0.1087, 0.953], ["Se", "4a", 0.0089, 0.1023, 0.7393], ["Se", "4a", 0.0248, 0.8832, 0.2361], ["Se", "4a", 0.0308, 0.881, 0.4593], ["Se", "4a", 0.2317, 0.6209, 0.1547], ["Se", "4a", 0.2406, 0.6238, 0.948], ["Se", "4a", 0.2437, 0.8692, 0.8506], ["Se", "4a", 0.2393, 0.6355, 0.3566]], "relaxed_in": "r²SCANh", "starting_structure": "a measured one from the Crystallography Open Database", "before_relaxation": {"space_group": "P2_12_12_1", "cell": {"a": 7.905, "b": 12.766, "c": 18.474}, "sites": [["Cs", "4a", 0.2457, 0.1827, 0.1551], ["Cs", "4a", 0.2492, 0.8699, 0.0535], ["Mg", "4a", 0.0204, 0.9972, 0.3473], ["Sn", "4a", 0.0065, 0.482, 0.6519], ["Sn", "4a", 0.2327, 0.4298, 0.9848], ["Sn", "4a", 0.2371, 0.4483, 0.3198], ["Se", "4a", 0.0085, 0.1151, 0.9523], ["Se", "4a", 0.0126, 0.1069, 0.7389], ["Se", "4a", 0.027, 0.8819, 0.2333], ["Se", "4a", 0.0344, 0.8746, 0.458], ["Se", "4a", 0.2313, 0.6232, 0.1569], ["Se", "4a", 0.2395, 0.6228, 0.9497], ["Se", "4a", 0.2435, 0.8651, 0.8513], ["Se", "4a", 0.2442, 0.6418, 0.3559]]}}, "measured": ["Measured at an unlisted temperature: a = 7.905 Å, b = 12.766 Å and c = 18.474 Å (Morris et al., Chemistry of Materials, 2013; COD 4001811). The relaxed volume is 5.4% larger. In the measured cell, the relaxed fractional coordinates put every atom within 0.14 Å of its measured place. One Cs atom's nearest Cs in the measured crystal lies at 4.41 Å, and in the relaxed one those two lie 4.67 Å apart. Either the calculation or the measurement may be at fault, since published coordinates are often much less sure than the cell."], "notes_on_the_results": {"notes": ["Relaxed Cs₂MgSn₃Se₈: space group P2_12_12_1, 56 atoms in the primitive cell, 35.10 Å³ per atom, 4.32 g/cm³", "Neighbours: Cs1 has 9 Se at 3.75 to 4.36 Å [2 more Se at 4.64 to 4.71 Å]. Cs2 has 9 Se at 3.76 to 4.17 Å. Mg has 4 Se (1 at 2.57, 2 at 2.58 and 1 at 2.59 Å) [MgSe₄ tetrahedron, angles 99 to 115°]. Sn1, Sn2 and Sn3 have 4 Se at 2.47 to 2.59 Å [SnSe₄ tetrahedron, angles 96 to 118°]. Se1 and Se6 have 2 Sn at 2.55 to 2.59 Å (84 to 99° apart) and 3 Cs at 3.79 to 4.36 Å. Se2 and Se8 have 2 Sn at 2.54 to 2.59 Å (84 to 98° apart) and 2 Cs at 3.95 to 4.18 Å. Se3 and Se7 have 1 Sn at 2.47 to 2.49 Å, 1 Mg at 2.58 Å and 2 Cs at 3.75 to 3.89 Å. Se4 has 1 Sn at 2.47 Å, 1 Mg at 2.59 Å and 3 Cs (1 at 3.94, 1 at 4.14 and 1 at 4.16 Å). Se5 has 1 Sn at 2.48 Å, 1 Mg at 2.57 Å and 1 Cs at 3.76 Å. The shortest Sn–Sn distance is 3.44 Å and Mg–Sn 3.78 Å.", "Formation energy: −0.918 eV per atom, from bcc Cs (space group Im-3m), hcp Mg (space group P6_3/mmc), grey Sn (space group Fd-3m) and trigonal Se (space group P3_121).", "Magnetism: no moments.", "r²SCAN had relaxed the crystal to 35.20 Å³ per atom.", "Band gap (r²SCANh): 2.40 eV, direct, at Γ. On this structure r²SCAN's gap is 1.83 eV, and direct."]}, "run_times": {"this_calculation": ["The learned potential PET-MAD, first guess at the structure, which DFT may not use (56 atoms): 27 s on 4 vCPUs (AMD EPYC).", "r²SCAN single point, 3 runs (56 atoms): from 51 s to 2.9 min (both of those: 24 k-points) on 16 vCPUs, summing to 4.6 min.", "r²SCAN single point, 2 runs (56 atoms, 2 k-points): 25 to 29 s each on 4 vCPUs (Intel Xeon).", "r²SCAN relaxation, 5 runs (56 atoms): from 23 s (2 k-points, 8 steps) to 2.6 min (24 k-points, 8 steps) on 16 vCPUs, summing to 7.3 min.", "r²SCANh relaxation (56 atoms, 2 k-points, 8 steps): 2.4 min on 32 vCPUs (AMD EPYC).", "r²SCANh single point (56 atoms, 2 k-points): 56 s on 32 vCPUs (Intel Xeon).", "r²SCAN single point with band energies, 2 runs (56 atoms, 6 k-points): 86 s (bands at 27 k-points) and 2.8 min (bands at 9 k-points) on 16 vCPUs.", "r²SCANh single point with band energies (56 atoms, 4 k-points, bands at 2 k-points): 5.9 min on 32 vCPUs (Intel Xeon).", "Together these used 9.3 vCPU-hours."]}}